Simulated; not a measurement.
{"formula": "C16H12N2O", "space_group": "P-1", "property": "spin–orbit splittings at the band edges", "method": {"name": "r²SCAN with spin–orbit coupling", "program": "dft", "known_error": "In our tests on 11 semiconductors with no atom heavier than tellurium, r²SCAN's split-off energies were typically 5% under the measured ones (in Carrier and Wei, arXiv:cond-mat/0403409), while its gaps are usually too narrow, and its spin splittings have had only one test against measurement (Sakano et al., arXiv:1205.3005)."}, "notes": ["The bands, and so the gap, were made self-consistent with spin–orbit coupling, with no atom moved.", "The crystal has an inversion, which with time reversal keeps every level twofold, so no band's spins are split.", "Coordinates of k are in the reciprocal axes of the conventional cell.", "The remaining notes are on the crystal's structure and ground state.", "In a crystal of molecules, the gap in r²SCAN+rVV10 was typically 35 to 45% narrower than by G₀W₀ in our tests."], "values": {"r²SCAN_gap_without_the_coupling_eV": 2.97, "r²SCAN_gap_with_the_coupling_eV": 2.97, "valence_top_at": "near k = (0.5, 0.42, 0.25)", "conduction_bottom_at": "zone-boundary point k = (0, 0.5, 0)", "valence_spin_splitting_meV": 0, "valence_spin_splitting_coefficient_α_eV_Å": 0, "conduction_spin_splitting_meV": 0, "conduction_spin_splitting_coefficient_α_eV_Å": 0}, "structure": {"cell": {"a": 3.912, "b": 11.227, "c": 13.583, "alpha": 85.51, "beta": 88.33, "gamma": 84.05}, "sites": [["C", "2i", 0.0105, 0.2849, 0.3494], ["C", "2i", 0.0262, 0.7262, 0.4738], ["C", "2i", 0.0476, 0.7855, 0.0179], ["C", "2i", 0.0547, 0.2973, 0.1649], ["C", "2i", 0.0686, 0.3337, 0.4384], ["C", "2i", 0.1081, 0.6255, 0.9084], ["C", "2i", 0.1201, 0.1389, 0.0554], ["C", "2i", 0.148, 0.8211, 0.646], ["C", "2i", 0.1591, 0.6674, 0.9998], ["C", "2i", 0.1744, 0.1798, 0.1471], ["C", "2i", 0.2235, 0.4503, 0.2577], ["C", "2i", 0.2312, 0.8737, 0.5544], ["C", "2i", 0.3336, 0.548, 0.2549], ["C", "2i", 0.374, 0.1191, 0.7528], ["C", "2i", 0.4391, 0.6589, 0.2503], ["C", "2i", 0.4702, 0.2404, 0.754], ["H", "2i", 0.02, 0.3096, 0.596], ["H", "2i", 0.0925, 0.8171, 0.0893], ["H", "2i", 0.1096, 0.122, 0.7272], ["H", "2i", 0.1913, 0.4157, 0.4391], ["H", "2i", 0.1943, 0.5337, 0.8933], ["H", "2i", 0.2133, 0.0472, 0.0413], ["H", "2i", 0.2058, 0.8642, 0.7109], ["H", "2i", 0.2886, 0.6081, 0.0568], ["H", "2i", 0.3025, 0.1204, 0.2044], ["H", "2i", 0.3212, 0.9065, 0.3644], ["H", "2i", 0.3512, 0.9567, 0.5512], ["H", "2i", 0.3732, 0.0773, 0.8287], ["O", "2i", 0.397, 0.9555, 0.3043], ["N", "2i", 0.108, 0.3427, 0.2591], ["N", "2i", 0.1729, 0.8292, 0.4687]], "relaxed_in": "r²SCAN+rVV10", "starting_structure": "a measured one from the Crystallography Open Database"}, "ground_state": {"method": "r²SCAN+rVV10", "program": "dft", "energy_above_hull_meV_per_atom": 333, "magnetic_order": "none"}, "notes_on_the_results": {"notes": ["Without the coupling, neither edge is a threefold level that lies clear of the other bands, so no split-off energy is given."]}, "run_times": {"this_property": ["r²SCAN single point, 2 runs (62 atoms): 4 s (16 k-points) and 10 s (80 k-points) on 16 vCPUs (AMD EPYC).", "r²SCAN single point with band energies, 3 runs (62 atoms, 16 k-points): from 20 s (bands at 61 k-points) to 38 s (bands at 71 k-points) on 16 vCPUs (Intel Xeon), summing to 86 s.", "r²SCAN+SOC single point with band energies (62 atoms, 16 k-points, with a search for the band edges over many further k-points): 31 s on 16 vCPUs (Intel Xeon).", "Together these used 35 vCPU-minutes."]}}